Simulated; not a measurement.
{"material": "amorphous Ga₀.₇Hf₀.₃O₁.₆₅ on Si₃Ge", "family": "amorphous insulators on silicon, germanium and other cubic channels", "design": {"channel": "Si3Ge", "host": "Ga", "guest": "Hf", "share": 0.3, "nitrogen": 0}, "what": "one cell of amorphous Ga₀.₇Hf₀.₃O₁.₆₅", "formula": "Ga30Hf13O71", "method": "Quenched from the melt with the learned potential PET-MAD, which also gave the vibrations, and relaxed with its cell in r²SCAN (our DFT code). The gap with vibrations is from one snapshot, so its difference from the gap at rest is noisy. A gap is at Γ. It passes over one filled level for every 20 anions, and up to as many empty ones that are spread over fewer than ten atoms. The optical permittivity is from r²SCAN in VASP.", "check_against_measurements": {"summary": "This method failed its check, against internal photoemission from one group on 12 channels and photoemission from seven groups on silicon. Between channels, a change in the insulator's conduction edge over the channel's valence edge was 0.68 eV off (root mean square), where 0.5 was allowed and predicting no change gives 0.70. A change of insulator was 0.69 eV off for electrons, against 0.64, and 0.87 for holes, against 0.92. Without silica, both were about twice as far off as predicting no change. Against internal photoemission, the conduction edges of insulators other than silica lay 0.5 eV too low on silicon, on average, and 0.5 eV too high on germanium. Barriers for holes were 0.7 eV too high on average, and Al₂O₃'s and HfO₂'s on silicon 0.9 to 2.3 eV too high. Nine of the alloy channels weren't compared, SiGe among them. The channel's gap, which the barrier for electrons subtracts, is unchecked, as are the density, the permittivity and the bonds.", "properties": {}}, "caveats": ["By our own rule, a cell is partly crystallised if its cations' strongest Bragg peak is over half a perfect crystal's. Glassy ones have 0.15 to 0.4 of it, and some lie between.", "The hybrid's gaps of these glasses can miss those of real films by about 2 eV either way. Silica's is 9.9 eV against a measured 8.9 (Afanas'ev and Stesmans, 2000)."], "quench_ps": 14.7, "partly_crystallised": false, "density_g_cm3": 6.143, "optical_permittivity_zz": 3.49, "gap_ev": {"r2scan": 3.481, "hse06": 4.631, "dielectric_dependent_pbe0": 5.742, "dielectric_dependent_pbe0_with_vibrations": 5.502}, "cations": {"Ga": {"anions_around": 4.4, "median_bond_angstrom": 1.881}, "Hf": {"anions_around": 6.308, "median_bond_angstrom": 2.089}}, "largest_force_left_ev_angstrom": 0.048, "structure_from_learned_potential": {"lattice_angstrom": [[11.435, 0.0, 0.0], [0.0, 11.435, 0.0], [0.0, 0.0, 11.435]], "sites_fractional": [["O", 0.146, 0.2324, 0.3674], ["O", 0.8495, 0.7074, 0.0207], ["O", 0.8044, 0.5245, 0.8338], ["Ga", 0.4606, 0.1797, 0.5777], ["O", 0.2117, 0.0495, 0.7883], ["Hf", 0.2232, 0.0698, 0.4377], ["Ga", 0.8654, 0.0107, 0.4855], ["O", 0.7102, 0.7001, 0.4874], ["Hf", 0.5157, 0.794, 0.989], ["Hf", 0.1302, 0.2043, 0.1021], ["O", 0.2385, 0.0592, 0.0501], ["O", 0.8447, 0.0626, 0.3227], ["O", 0.8707, 0.2105, 0.5026], ["O", 0.7067, 0.1739, 0.1198], ["O", 0.326, 0.713, 0.286], ["Hf", 0.9918, 0.9286, 0.2488], ["Ga", 0.564, 0.1729, 0.0336], ["Hf", 0.0947, 0.81, 0.4912], ["O", 0.9766, 0.4045, 0.3971], ["Ga", 0.7694, 0.7875, 0.1334], ["O", 0.5208, 0.6233, 0.3018], ["Ga", 0.7573, 0.9695, 0.9407], ["Ga", 0.8507, 0.7216, 0.3987], ["Ga", 0.2189, 0.3049, 0.6184], ["O", 0.0158, 0.5844, 0.1769], ["O", 0.3359, 0.7805, 0.6822], ["O", 0.0418, 0.0418, 0.4202], ["O", 0.6035, 0.3791, 0.8506], ["Ga", 0.5384, 0.4638, 0.5854], ["O", 0.2579, 0.3072, 0.1674], ["O", 0.0008, 0.661, 0.411], ["O", 0.8473, 0.8179, 0.2677], ["Ga", 0.1512, 0.1905, 0.8131], ["O", 0.9438, 0.5369, 0.6304], ["O", 0.4117, 0.5673, 0.5216], ["O", 0.4221, 0.9308, 0.9009], ["Hf", 0.4396, 0.2957, 0.8185], ["O", 0.0827, 0.2339, 0.9461], ["Ga", 0.2242, 0.3717, 0.3377], ["O", 0.2666, 0.3021, 0.7715], ["O", 0.6999, 0.3938, 0.6207], ["Ga", 0.7235, 0.0433, 0.2151], ["O", 0.6437, 0.0811, 0.9115], ["O", 0.1686, 0.8355, 0.9025], ["O", 0.4169, 0.8788, 0.1255], ["Hf", 0.9171, 0.4678, 0.2392], ["Ga", 0.2986, 0.5719, 0.9323], ["Ga", 0.9213, 0.1973, 0.6629], ["Ga", 0.3707, 0.5658, 0.361], ["O", 0.7819, 0.3205, 0.3021], ["O", 0.198, 0.4185, 0.515], ["O", 0.0017, 0.3116, 0.1889], ["Ga", 0.6511, 0.5867, 0.3803], ["O", 0.5984, 0.1799, 0.4718], ["Ga", 0.9945, 0.7954, 0.963], ["Ga", 0.4191, 0.3071, 0.1925], ["O", 0.0451, 0.8266, 0.1116], ["O", 0.4564, 0.3358, 0.6329], ["O", 0.2412, 0.9103, 0.5145], ["O", 0.4225, 0.6757, 0.9084], ["O", 0.0774, 0.2302, 0.669], ["O", 0.7989, 0.4476, 0.0954], ["O", 0.9054, 0.9223, 0.886], ["O", 0.8099, 0.7769, 0.6957], ["Ga", 0.885, 0.6313, 0.7416], ["Ga", 0.5338, 0.5332, 0.8767], ["O", 0.5496, 0.8868, 0.674], ["O", 0.7934, 0.5852, 0.3083], ["O", 0.3879, 0.3958, 0.3288], ["O", 0.468, 0.1474, 0.1717], ["O", 0.9214, 0.8572, 0.4721], ["Hf", 0.4831, 0.7973, 0.2747], ["O", 0.2987, 0.1928, 0.5392], ["Ga", 0.5772, 0.0052, 0.4381], ["O", 0.891, 0.0368, 0.6478], ["Hf", 0.0578, 0.5264, 0.5062], ["O", 0.155, 0.6683, 0.5755], ["O", 0.598, 0.971, 0.2832], ["Hf", 0.1585, 0.6784, 0.204], ["O", 0.2243, 0.6218, 0.0591], ["O", 0.6461, 0.8596, 0.8972], ["O", 0.5529, 0.3509, 0.1136], ["Hf", 0.1667, 0.7471, 0.7521], ["O", 0.6094, 0.4442, 0.4356], ["Ga", 0.5376, 0.9961, 0.8042], ["O", 0.4316, 0.1922, 0.9501], ["O", 0.6221, 0.617, 0.9773], ["Ga", 0.9176, 0.8998, 0.7256], ["O", 0.7916, 0.9498, 0.0982], ["Ga", 0.6792, 0.82, 0.599], ["O", 0.0286, 0.0911, 0.1928], ["O", 0.1195, 0.8321, 0.3145], ["O", 0.0065, 0.6932, 0.8326], ["O", 0.4979, 0.8335, 0.4455], ["O", 0.3984, 0.4472, 0.916], ["Ga", 0.7726, 0.5677, 0.9874], ["Ga", 0.7464, 0.3787, 0.7746], ["Ga", 0.3727, 0.6237, 0.6694], ["Ga", 0.4023, 0.8807, 0.5717], ["O", 0.7113, 0.957, 0.5133], ["Ga", 0.2628, 0.9702, 0.9129], ["O", 0.0582, 0.8564, 0.6648], ["O", 0.6121, 0.7727, 0.1459], ["Hf", 0.7175, 0.3033, 0.4696], ["O", 0.5212, 0.5689, 0.7142], ["O", 0.8418, 0.2565, 0.7815], ["O", 0.2008, 0.5351, 0.3246], ["Hf", 0.9738, 0.2118, 0.3368], ["Ga", 0.3602, 0.0291, 0.1528], ["O", 0.2926, 0.0317, 0.2941], ["O", 0.4349, 0.032, 0.5095], ["Ga", 0.7033, 0.3325, 0.1594], ["O", 0.4938, 0.136, 0.7308], ["O", 0.2472, 0.5855, 0.7758]]}, "structure_after_r2scan": {"lattice_angstrom": [[11.351, 0.074, 0.25], [0.074, 11.46, -0.289], [0.25, -0.289, 11.544]], "sites_fractional": [["O", 0.1404, 0.2318, 0.3724], ["O", 0.8515, 0.7002, 0.0228], ["O", 0.7958, 0.5333, 0.8304], ["Ga", 0.4605, 0.1845, 0.5806], ["O", 0.2454, 0.0377, 0.785], ["Hf", 0.2164, 0.0759, 0.4435], ["Ga", 0.8654, 0.0124, 0.4836], ["O", 0.7119, 0.7028, 0.4874], ["Hf", 0.5211, 0.7881, 0.9967], ["Hf", 0.1327, 0.1962, 0.0963], ["O", 0.2428, 0.0486, 0.0556], ["O", 0.8407, 0.0643, 0.3229], ["O", 0.8735, 0.2162, 0.5029], ["O", 0.7084, 0.1682, 0.1155], ["O", 0.3236, 0.7049, 0.3068], ["Hf", 0.9901, 0.9294, 0.2433], ["Ga", 0.5639, 0.1711, 0.0301], ["Hf", 0.0941, 0.8146, 0.4855], ["O", 0.9734, 0.4094, 0.3869], ["Ga", 0.7705, 0.788, 0.1369], ["O", 0.5222, 0.6174, 0.3077], ["Ga", 0.7543, 0.9642, 0.9461], ["Ga", 0.854, 0.7227, 0.394], ["Ga", 0.2167, 0.3101, 0.6236], ["O", 0.0293, 0.5701, 0.1687], ["O", 0.3311, 0.7872, 0.6781], ["O", 0.0356, 0.0404, 0.4203], ["O", 0.6011, 0.3821, 0.8467], ["Ga", 0.5392, 0.463, 0.5871], ["O", 0.2575, 0.2988, 0.1724], ["O", 0.0091, 0.6624, 0.3958], ["O", 0.8463, 0.819, 0.2701], ["Ga", 0.1618, 0.1708, 0.8027], ["O", 0.9299, 0.5497, 0.6172], ["O", 0.4126, 0.5651, 0.5299], ["O", 0.432, 0.9315, 0.9141], ["Hf", 0.4355, 0.3016, 0.823], ["O", 0.0876, 0.2048, 0.9404], ["Ga", 0.2246, 0.364, 0.3419], ["O", 0.2617, 0.2977, 0.7732], ["O", 0.6994, 0.3897, 0.6187], ["Ga", 0.719, 0.0475, 0.2176], ["O", 0.6418, 0.0726, 0.9077], ["O", 0.1642, 0.8358, 0.8966], ["O", 0.4137, 0.8672, 0.1365], ["Hf", 0.9198, 0.4648, 0.2292], ["Ga", 0.2955, 0.5911, 0.9297], ["Ga", 0.9264, 0.199, 0.6586], ["Ga", 0.3741, 0.5597, 0.3724], ["O", 0.7837, 0.3152, 0.2969], ["O", 0.1852, 0.4176, 0.5239], ["O", 0.0023, 0.3052, 0.1823], ["Ga", 0.6531, 0.5871, 0.3837], ["O", 0.5986, 0.1803, 0.4715], ["Ga", 0.9899, 0.8007, 0.9549], ["Ga", 0.4192, 0.2996, 0.1922], ["O", 0.0297, 0.8411, 0.0997], ["O", 0.4543, 0.3409, 0.6395], ["O", 0.2389, 0.9144, 0.5093], ["O", 0.4264, 0.6833, 0.8973], ["O", 0.0885, 0.2037, 0.6609], ["O", 0.7989, 0.4446, 0.0918], ["O", 0.9046, 0.9271, 0.8821], ["O", 0.8046, 0.7864, 0.695], ["Ga", 0.8719, 0.6405, 0.7382], ["Ga", 0.5325, 0.5367, 0.8735], ["O", 0.5467, 0.889, 0.6801], ["O", 0.7969, 0.5851, 0.3054], ["O", 0.3891, 0.3891, 0.3327], ["O", 0.4681, 0.1395, 0.1653], ["O", 0.9193, 0.8556, 0.4764], ["Hf", 0.48, 0.7906, 0.2811], ["O", 0.303, 0.2029, 0.5321], ["Ga", 0.578, 0.0036, 0.4411], ["O", 0.8825, 0.0429, 0.6469], ["Hf", 0.0533, 0.53, 0.4972], ["O", 0.1473, 0.6742, 0.5684], ["O", 0.5943, 0.9734, 0.2856], ["Hf", 0.1625, 0.6667, 0.2217], ["O", 0.2389, 0.64, 0.0698], ["O", 0.6598, 0.8408, 0.9161], ["O", 0.5556, 0.3426, 0.1139], ["Hf", 0.158, 0.7499, 0.741], ["O", 0.6152, 0.4454, 0.4375], ["Ga", 0.5272, 0.0051, 0.8032], ["O", 0.4324, 0.2028, 0.9522], ["O", 0.6125, 0.6096, 0.9879], ["Ga", 0.9119, 0.9087, 0.7211], ["O", 0.7882, 0.9472, 0.1009], ["Ga", 0.6787, 0.8259, 0.5988], ["O", 0.0335, 0.091, 0.1951], ["O", 0.1178, 0.8317, 0.3047], ["O", 0.9987, 0.6978, 0.8215], ["O", 0.4997, 0.8335, 0.4483], ["O", 0.3902, 0.4586, 0.9121], ["Ga", 0.7676, 0.5658, 0.99], ["Ga", 0.7464, 0.3852, 0.7685], ["Ga", 0.3843, 0.6349, 0.6795], ["Ga", 0.396, 0.8864, 0.5728], ["O", 0.7103, 0.959, 0.5139], ["Ga", 0.2685, 0.9605, 0.9148], ["O", 0.0582, 0.8685, 0.6613], ["O", 0.6132, 0.7656, 0.1549], ["Hf", 0.7189, 0.3011, 0.4656], ["O", 0.5309, 0.574, 0.7137], ["O", 0.8568, 0.2765, 0.779], ["O", 0.2018, 0.5264, 0.3335], ["Hf", 0.9712, 0.2132, 0.3316], ["Ga", 0.3606, 0.0203, 0.1576], ["O", 0.2961, 0.0351, 0.3022], ["O", 0.4358, 0.0327, 0.5207], ["Ga", 0.7075, 0.3278, 0.1563], ["O", 0.4959, 0.1431, 0.7313], ["O", 0.2483, 0.5963, 0.775]]}, "run_times": ["r²SCAN and HSE06 on the channel's crystal in our DFT code (8 atoms): 120 s on 16 vCPUs (Intel Xeon).", "melt, quench and vibrations of the glass with PET-MAD, 6 runs (114 atoms): 2,426 to 3,129 s each on 4 vCPUs (AMD EPYC).", "r²SCAN relaxation of the glass in our DFT code, 6 runs (114 atoms): 169 to 341 s each on 16 vCPUs (AMD EPYC, Intel Xeon).", "levels of the glass in our DFT code, once with HSE06 and twice with dielectric-dependent PBE0, 6 runs (114 atoms): 512 to 925 s each on 16 vCPUs (AMD EPYC, Intel Xeon).", "melt and quench of the insulator on the channel with PET-MAD, 10 runs (234 atoms): 522 to 1,609 s each on 16 vCPUs (AMD EPYC, Intel Xeon).", "r²SCAN relaxation of the stack in our DFT code, 10 runs (234 atoms): 173 to 796 s each on 16 vCPUs (AMD EPYC, Intel Xeon)."]}